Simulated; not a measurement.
{"formula": "CaYCuTe3", "space_group": "P2_1/m", "property": "Seebeck coefficient against doping and temperature", "of": {"carriers": "electrons"}, "method": {"name": "Boltzmann equation at a constant relaxation time, on HSE06's bands with spin–orbit coupling, as our own script fitted them to its levels and r²SCAN's", "program": "The DFT code and BoltzTraP2 26.3.1", "known_error": "In our tests on 16 doped crystals with gaps under 1 eV in r²SCAN, it missed 66 measured coefficients by 20 μV/K in the median, and nine in ten by under 70. Our checks add no k-points between the lines that a note describes, so a value can occasionally be off by several times what they show, above all where many bands cross near an edge, as in a supercell."}, "notes": ["Each mass is that of one parabolic band with as many electrons and the same conductivity or Seebeck coefficient. Those are of the electrons alone, and count the undoped crystal's own among them.", "While one sign of carrier conducts, the coefficient depends on how the relaxation time changes with energy, and not on its length. The second set of values has scattering in proportion to the density of states, which in doped crystals missed measurements by more, nearly always falling short, and sometimes had the wrong sign.", "The highest power factor is sought among the dopings of 10¹⁷ to 10²¹ per cm³ that give the coefficient the carriers' own sign, and leave the Fermi level within 0.5 eV of the gap.", "Doping only moves the Fermi level in the static crystal's bands, which is crude at 10²¹ per cm³. Phonon drag and polarons are left out, and whether the crystal can be so doped or so heated isn't calculated.", "The remaining notes are on the crystal's structure and ground state.", "r²SCAN+rVV10 puts Cu's and Ag's filled d levels too high, so such a compound's gap is typically 0.6 to 1.1 eV too narrow, and can close."], "caution": "Some of these results are doubtful; see the notes after them.", "structure": {"cell": {"a": 8.533, "b": 4.222, "c": 9.896, "beta": 102.46}, "sites": [["Ca", "2e", 0.1953, 0.25, 0.2737], ["Y", "2e", 0.6775, 0.25, 0.1677], ["Cu", "2e", 0.073, 0.25, 0.579], ["Te", "2e", 0.0748, 0.25, 0.8493], ["Te", "2e", 0.5844, 0.25, 0.8435], ["Te", "2e", 0.7567, 0.25, 0.4793]], "relaxed_in": "r²SCAN+rVV10", "starting_structure": "a calculated one from the Alexandria database"}, "values": {"net_doping_per_cm3": [1e+18, 1e+19, 1e+20, 1e+21], "seebeck_coefficient_microvolt_per_K": {"300 K": [-454, -256, -73, null], "600 K": [-516, -317, -124, null], "900 K": [-502, -355, -161, null]}, "seebeck_coefficient_with_scattering_by_density_of_states_microvolt_per_K": {"300 K": [-445, -248, -67, null], "600 K": [-506, -308, -114, null], "900 K": [-510, -339, -142, null]}, "seebeck_coefficient_by_axis_microvolt_per_K": {"best conducting": {"300 K": [-454, -257, -74, null], "600 K": [-516, -318, -126, null], "900 K": [-494, -356, -163, null]}, "second": {"300 K": [-454, -256, -73, null], "600 K": [-515, -317, -123, null], "900 K": [-532, -353, -159, null]}, "third": {"300 K": [null, null, null, null], "600 K": [null, null, null, null], "900 K": [null, null, null, null]}}, "conductivity_over_relaxation_time_1e18_per_ohm_m_s": {"300 K": [0.075, 0.75, 7.1, null], "600 K": [0.071, 0.71, 6.8, null], "900 K": [0.075, 0.68, 6.5, null]}, "conductivity_over_relaxation_time_by_axis_1e18_per_ohm_m_s": {"best conducting": {"300 K": [0.12, 1.2, 11, null], "600 K": [0.11, 1.1, 11, null], "900 K": [0.12, 1.1, 10, null]}, "second": {"300 K": [0.11, 1.1, 10, null], "600 K": [0.1, 1.0, 9.6, null], "900 K": [0.1, 0.95, 9.1, null]}, "third": {"300 K": [null, null, null, null], "600 K": [null, null, null, null], "900 K": [null, null, null, null]}}, "undoped_seebeck_coefficient_microvolt_per_K": {"600 K": -186, "900 K": -148}, "undoped_seebeck_coefficient_with_scattering_by_density_of_states_microvolt_per_K": {"600 K": -352, "900 K": -350}, "undoped_seebeck_coefficient_by_axis_microvolt_per_K": {"best conducting": {"600 K": -90, "900 K": -84}, "second": {"600 K": -560, "900 K": -413}, "third": {"600 K": 799, "900 K": 633}}, "undoped_conductivity_over_relaxation_time_1e18_per_ohm_m_s": {"600 K": 0.00083, "900 K": 0.028}, "undoped_conductivity_over_relaxation_time_by_axis_1e18_per_ohm_m_s": {"best conducting": {"600 K": 0.0014, "900 K": 0.047}, "second": {"600 K": 0.00087, "900 K": 0.029}, "third": {"600 K": 0.00019, "900 K": 0.0061}}, "undoped_carriers_of_each_sign_per_cm3": {"600 K": 7100000000000000.0, "900 K": 2.6e+17}, "fermi_level_above_the_conduction_band_bottom_eV": {"300 K": [-0.08, -0.01, 0.1, null], "600 K": [-0.2, -0.08, 0.09, null], "900 K": [-0.33, -0.16, 0.06, null]}, "conductivity_mass_in_electron_masses": {"300 K": [0.38, 0.38, 0.4, null], "600 K": [0.39, 0.4, 0.41, null], "900 K": [0.41, 0.42, 0.43, null]}, "seebeck_mass_in_electron_masses": {"300 K": [0.74, 0.72, 0.54, null], "600 K": [0.59, 0.59, 0.51, null], "900 K": [0.53, 0.53, 0.49, null]}, "highest_power_factor_over_relaxation_time_1e10_W_per_m_K2_s": {"300 K": 5.9, "600 K": 11, "900 K": 17}, "doping_at_that_power_factor_per_cm3": {"300 K": 3e+19, "600 K": 6e+19, "900 K": 9e+19}, "seebeck_coefficient_at_that_power_factor_microvolt_per_K": {"300 K": -169, "600 K": -171, "900 K": -170}, "gap_of_these_bands_eV": 0.92}, "ground_state": {"method": "r²SCAN+rVV10", "program": "dft", "energy_above_hull_meV_per_atom": 18, "magnetic_order": "none"}, "notes_on_the_results": {"notes": ["The bands are r²SCAN's, corrected by a fit to HSE06's own levels at 36 k-points. Near the edges the fit misses a point that is left out of it by about 5 meV, on average.", "The bands have a gap of 0.92 eV, against a gap of 0.51 eV in r²SCAN with spin–orbit coupling. HSE06 was made self-consistent on a thin k-mesh, which can widen a narrow gap by about 0.05 eV.", "Within 0.3 eV of their bottom, the conduction bands have minima at the zone-boundary point k = (0, 0, 0.5) (one valley). Here k is in the reciprocal axes of the conventional cell. Valleys with a barrier of under 15 meV between them count as one. Where two bands cross, the interpolation can make the crossing look like a valley.", "The sums count the calculated bands' states within 1.2 eV of the band edges, with BoltzTraP2's limit on the Fermi function's argument (fd._FD_XMAX) set to 60. For the second set, our script finds the mean squared velocity at each energy in bins of 0.005 meV, on up to eight randomly shifted k-meshes.", "BoltzTraP2 interpolated the bands from 454 k-points that symmetry leaves distinct, and misses further points near the edges by about 1 meV. The crystal's lattice planes lie up to 9.7 Å apart, so each k-point near a band edge was put on a line of 12 across the zone, at right angles to those planes. As a check, the sums were repeated with lines of half as many, and with a Fourier series that is smoother from one line to the next, each time with other random shifts. That changes the given tables of Seebeck coefficients and conductivities by 4% or less, with a coefficient's size taken as at least 86 μV/K and at most 500. Any that it changes by over 5%, or doesn't give, is null, as is an axis's coefficient wherever its conductivity is. So is any mass or power factor that rests on one, or itself changes by over 10%, or whose best doping isn't settled. The values along an axis are null wherever it conducts under 2% as well as the best, since the fit's errors of a few meV can exceed the bands' own dispersion along it.", "The undoped crystal's own electrons and holes change the coefficient by 10 μV/K or more up to 10¹⁸ per cm³ at 900 K, and the second set's often at heavier doping and lower temperature too. Those values hang on the gap, and on giving electrons and holes the same relaxation time.", "The undoped values hang on the gap, and the coefficient above all on the assumption that electrons and holes have the same relaxation time. At 600 K they hold only for a perfect crystal, since a real one's defects can outnumber so few carriers. At 300 K so few carriers cross the gap that they aren't given.", "A Seebeck coefficient is also null where the Fermi level would lie over 0.5 eV beyond the gap, which wasn't calculated.", "The values without an axis are for grains of all orientations side by side. In so low a symmetry the axes are the conductivity's principal ones, which are found anew at each doping and temperature. It can conduct under 5% as well along the third as it does at best, so the coefficient there is of little use, and a few carriers of the other sign can set it."]}, "run_times": {"this_property": ["r²SCAN single point, 2 runs (12 atoms): 14 s (30 k-points) and 27 s (120 k-points) on 4 vCPUs (AMD EPYC).", "r²SCAN single point with band energies (12 atoms, 72 k-points, bands at 120 k-points): 20 s on 16 vCPUs (AMD EPYC).", "r²SCAN single point with band energies (12 atoms, 72 k-points, bands at 11 k-points): 25 s on 4 vCPUs (AMD EPYC).", "r²SCAN+SOC single point with band energies, 7 runs (12 atoms, 60 k-points): from 11 s (bands at 6 k-points) to 60 s (bands at 76 k-points) on 16 vCPUs, summing to 3.9 min.", "Gaussian-process model of a hybrid's correction to the bands, 3 runs: 1 to 2 s each on 4 vCPUs (AMD EPYC), summing to 4 s.", "HSE06+SOC single point with band energies, 3 runs (12 atoms, 12 k-points, light settings): from 2.1 min to 2.7 min (both of those: bands at 9 k-points) on 32 vCPUs (Intel Xeon), summing to 7.2 min.", "r²SCAN+SOC single point with band energies, 3 runs (12 atoms, 60 k-points, bands at 66 k-points): 51 to 68 s each on 16 vCPUs (Intel Xeon), summing to 2.9 min.", "BoltzTraP2, band interpolation and Boltzmann transport, 3 runs (12 atoms, 7 bands): from 9 s (376 irreducible k-points) to 11 s (454 irreducible k-points) on 4 vCPUs (AMD EPYC), summing to 29 s.", "BoltzTraP2, band interpolation and search for valleys (12 atoms, 7 bands, 262 irreducible k-points): 4 s on 4 vCPUs (AMD EPYC).", "Together these used 5.8 vCPU-hours."]}}